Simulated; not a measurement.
{"fragment": "AlBr2", "formula": "AlBr2", "face": "Al₃Sc(111)", "about": "Part of a network of reactions for the thermal atomic layer deposition of Al3Sc on itself. The slab was cut from the crystal at rev-vdW-DF2's lattice (a = 4.094 Å), and is 7.3 Å thick, with its lowest 50% of atoms held and Al and Sc outermost. In rev-vdW-DF2 it had the lowest surface energy of 9 endings of 5 low-index faces that aren't polar, each in its smallest cell, at chemical potentials midway between those of the film's equilibria with its two neighbouring solids. In rev-vdW-DF2's tests of this slab with Cl, CO and an adatom, a finer k-mesh than the energies' moved an energy of adsorption by up to 0.03 eV (2.3%), a wider cell (where the site was the same) by 0.04 eV (2.8%), and more held layers by 0.11 eV (7.6%), where the percentages are of those energies' mean size.", "method": "Plane-wave PAW DFT. rev-vdW-DF2 made the structures and vibrations, from starts that learned potentials proposed, and r²SCAN+rVV10, optB88-vdW and RPBE are single points on those structures. optB88-vdW is close kin to rev-vdW-DF2, so their agreement shows little, and RPBE has no dispersion, so it binds large fragments too weakly. A star marks what is adsorbed. Each fragment is alone in its cell on a clean face, where a film that grows is crowded and rough. Energies are electronic, with no zero-point energy unless they say so. The slab is Al48Sc16, with its lowest 32 atoms held, in a cell of 1.16 nm² by 25 Å, with a dipole correction. Its k-mesh is 2×2 shifted for structures and 3×3 shifted for energies, which are extrapolated from a Gaussian smearing of 0.2 eV. Each energy had a search for lower electronic states. rev-vdW-DF2's also tested for a magnet, and the other methods have spin only where it found one. Free molecules and solids were relaxed in rev-vdW-DF2 too, in cells and meshes of their own, and each method has one cutoff for them and the slab. Atoms count as bonded within 1.22 times the sum of their covalent radii plus 0.1 Å, and hollows of different stacking aren't told apart. Wavenumbers are with the slab held still, so by the reduced mass the stretch of a bond to one of its atoms is too low, by up to about half where that atom is much the lighter.", "search": "The learned potential PET-MAD relaxed 112 starts, which were made by docking it at random sites. It then tried 64 changes to the lowest. Another learned potential relaxed 144 more starts. DFT relaxed 5 of the proposed structures.", "known_errors": ["Against 9 binding energies of H, O and small molecules on Ru, Rh and Ir, derived from measurements, the mean absolute error was 0.33 eV (29% of the mean size) in rev-vdW-DF2, 0.49 (43%) in r²SCAN+rVV10, 0.33 (29%) in optB88-vdW and 0.29 (25%) in RPBE. In rev-vdW-DF2, all of them were too strong. RPBE's error is mostly that of NH₃ and two alkanes, which it binds too weakly or not at all. In rev-vdW-DF2, 7 differences between them of over 0.2 eV (0.61 on average) were 25% off, and 100% had the right sign. So rev-vdW-DF2 missed our pass mark (0.2 eV and 25%, with differences under 50% off and 85% right in sign). Trends between faces are barely tested. No measured case had a halogen, a precursor or a large ligand, or was on Mo or a compound.", "In all 26 whole reactions that were checked against tabulated enthalpies (of metal halides, carbonyls and RuO₄), all four methods put the way from the gaseous precursor to the film too far uphill, by a mean 1.6 to 1.9 eV a molecule (47% to 57% of the mean size). Their spread doesn't show this error, and how it's shared among the steps is unknown.", "A random 75 early fragments were searched again, about three times as hard and from another seed. In rev-vdW-DF2 that found a state over 0.1 eV lower (3% of a mean formation energy) in 6 of them, by at most 0.8 eV. The larger ones among them had had about 50 to 65 starts on PET-MAD, where later ones have 112."], "first_starts_that_became_something_else_on_PET-MAD": {"AlBr* + Br*": 8, "Al* + 2 Br*": 1}, "formation_energy_eV": {"reaction": "Al(solid) + 2 HBr(g) → AlBr2* + H2(g)", "rev-vdW-DF2": -3.38, "r²SCAN+rVV10": -3.51, "optB88-vdW": -3.6, "RPBE": -2.77, "range": "0.83 eV, 25% of their mean size (0.22 eV without RPBE)", "signs": "agree"}, "in_rev-vdW-DF2": {"bonded": "Al to 2 Al and 1 Sc; Br to 1 Sc", "bonds_to_the_slab_Å": {"Al1–Al(s)": [2.65, 2.65], "Al1–Sc(s)": [2.96], "Br3–Sc(s)": [2.8]}, "own_bonds_Å": {"Al1–Br2": 2.28, "Al1–Br3": 2.42}, "bader_charge_e": -0.59, "bader_charges_e": {"Al1": 0.94, "Br2": -0.77, "Br3": -0.76}, "work_function_eV": {"clean": 4.43, "with_it": 4.88}, "d_band_centre_of_the_bonded_atoms_when_clean_eV": 1.95, "largest_move_of_a_slab_atom_Å": 0.2, "wavenumbers_cm-1": "23 31 37 59 96 126 143 281 424", "poses_and_their_eV_above_it_on_the_structures_mesh": [["Al to 2 Al and 1 Sc; Br to 1 Sc", 0.0], ["Al to 2 Al and 1 Sc; Br to 1 Sc", 0.03], ["Al to 3 Al; Br to 1 Sc (×2)", 0.3]], "structure_Å": "Al1 0.00 0.00 2.01; Br2 -1.26 0.72 3.78; Br3 1.99 -1.14 2.81; Sc(s) 1.89 -1.09 0.01; Al(s) -1.04 -1.20 -0.11; Al(s) 0.52 1.51 -0.11"}, "run_times": ["a search for a fragment's poses with the learned potential PET-MAD (67 atoms): 384 s on 16 vCPUs (AMD EPYC).", "relaxations with a learned potential, and not DFT (67 atoms): 16 s on one shared H100.", "rev-vdW-DF2 relaxation of a slab, 6 runs (64 to 67 atoms): 17 to 130 s each on 16 vCPUs (AMD EPYC).", "rev-vdW-DF2 single point on a slab, with a search for lower electronic states, 3 runs (64 to 67 atoms): 14 to 168 s each on 16 vCPUs (AMD EPYC).", "r²SCAN+rVV10 single point on a slab, with a search for lower electronic states, 2 runs (64 to 67 atoms): 59 to 105 s each on 16 vCPUs (AMD EPYC).", "optB88-vdW single point on a slab, with a search for lower electronic states, 2 runs (64 to 67 atoms): 23 to 37 s each on 16 vCPUs (AMD EPYC).", "RPBE single point on a slab, with a search for lower electronic states, 2 runs (64 to 67 atoms): 12 to 25 s each on 16 vCPUs (AMD EPYC).", "rev-vdW-DF2 force constants of an adsorbate by finite differences in the DFT code (67 atoms): 229 s on 16 vCPUs (AMD EPYC)."]}